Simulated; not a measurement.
{"formula": "SnF4", "space_group": "I4/mmm", "property": "vacancy", "of": {"defect": "Sn vacancy", "charge": 0}, "method": {"name": "r²SCAN+rVV10 supercell, relaxed in a fixed cell", "program": "dft", "known_error": "In 25 pure metals the vacancy's energy was 0.3 eV from the measured one on average and up to 1.1 eV off, and five vacancies other than O's in compounds with a gap were 0.2 to 1.1 eV too low; no alloy or metallic compound was checked, and of magnetic compounds only two oxides, whose O vacancies were 0.3 and 0.9 eV too high."}, "notes": ["It is in a supercell of 80 atoms that repeats every 11.2 Å.", "In the compound the chemical potential of Sn is at most its element's, and wherever it is lower, the vacancy costs less by as much.", "Only the neutral defect was calculated, though in a crystal with a gap a charged one may cost less.", "The values leave out spin–orbit coupling.", "The remaining notes are on the crystal's structure and ground state.", "The gap of a halide in r²SCAN+rVV10 is typically 25 to 35% too narrow, by our tests."], "caution": "Some of these results are doubtful; see the notes after them.", "structure": {"cell": {"a": 4.062, "c": 7.67}, "sites": [["Sn", "2a", 0, 0, 0], ["F", "4c", 0, 0.5, 0], ["F", "4e", 0, 0, 0.2462]], "relaxed_in": "r²SCAN+rVV10", "starting_structure": "a measured one from the Crystallography Open Database"}, "values": {"formation_energy_with_its_atom_put_in_its_element_eV": 15.88, "element_as": "grey Sn (space group Fd-3m)", "change_of_net_moment_muB": 0.0}, "ground_state": {"method": "r²SCAN+rVV10", "program": "dft", "energy_above_hull_meV_per_atom": 0, "magnetic_order": "none"}, "notes_on_the_results": {"notes": ["With no atom moved, it would take 19.88 eV in a run without spin, and perhaps far less with spin.", "Relaxing moves the nearest atoms: 6 F by between 0.46 Å inwards and 0.12 Å outwards. That counts only the distance from the site, and the whole move is up to 1.36 Å. The distances that shorten by 0.4 Å or more, to under 3.6 Å, are 2 F–F from 2.77 to 1.40 Å, 2 F–Sn from 4.48 to 3.24 Å, 1 F–F from 3.78 to 2.86 Å, 2 F–F from 4.06 to 2.98 Å and 1 F–F from 4.06 to 3.52 Å.", "The crystal's gap in r²SCAN+rVV10 is 4.20 eV, and the vacancy leaves 8.0 electrons in it, about 0.5 eV above the valence band, and 4.0 empty states in it, about 3.4 eV above the valence band. Further filled levels lie up to about 0.2 eV above the valence band.", "A learned potential (PET-OMat) gave DFT its first guess. It also pushed the atoms around this vacancy to look for other minima, and the lowest that it reached in that way led DFT to the form that counts. Such a search can miss a still lower one. Seven further starting structures for DFT had a new bond or two between the vacancy's anions, or one anion moved into the empty site. Those gave no clearly lower form. Also relaxed: the same site from a starting structure with bonded anions, 0.09 eV higher (its largest move is F's 2.01 Å, its shortest new contact is F–F at 1.44 Å and its highest filled level lies about 0.7 eV above the valence band); the same site from a starting structure with an anion in the empty site, 0.18 eV higher (its largest move is F's 2.23 Å, its shortest new contact is F–F at 1.40 Å and its highest filled level lies about 0.7 eV above the valence band); the same site from its first guess, 0.54 eV higher (its largest move is F's 1.21 Å and its shortest new contact is F–F at 1.36 Å).", "The remaining notes are on the crystal's structure and ground state.", "Learned potentials relaxed some other structures of this formula and put them higher, and DFT didn't calculate them, so one may still be lower."]}, "run_times": {"this_property": ["The learned potential PET-OMat, relaxations of a supercell with a vacancy (79 atoms, 1 defect position): 2.8 min on 16 vCPUs (AMD EPYC).", "r²SCAN+rVV10 relaxation in a fixed cell, 15 runs (2×2×2 k-mesh): from 22 s (79 atoms, 6 steps) to 2.3 min (79 atoms, 19 steps) on 16 vCPUs (AMD EPYC), summing to 13 min.", "r²SCAN+rVV10 single point, 31 runs (79 atoms): from 14 s (2×2×2 k-mesh) to 58 s (2×2×2 k-mesh, spin-polarised) on 16 vCPUs (AMD EPYC), summing to 16 min.", "r²SCAN+rVV10 single point, 2 runs (5 atoms): 4 s (128 k-points) and 5 s (256 k-points) on 4 vCPUs (AMD EPYC).", "Together these used 8.5 vCPU-hours.", "Its runs, timed or not, include those on the perfect crystal, but not any shared ones behind its element's energy."]}}